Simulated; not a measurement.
{"material": "GaN with Li on 2.08% of the cation sites and Zr on 4.17% of the cation sites, stress-free", "series": ["GaN with 1 Li on cation sites and 2 X on cation sites, in a cell of 48 formula units, stress-free: the element X changes", "GaN with n Li on cation sites and 2n Zr on cation sites, in a cell of 48 formula units, stress-free: the number n changes"], "method": "Plane-wave PAW DFT in our DFT code, with static nuclei, in a neutral periodic cell of 48 formula units, Ga45Zr2LiN48. Structures were searched with the learned potential PET-MAD, which also proposed the steps, and relaxed on r²SCAN+rVV10's forces at the k-point (¼, ¼, ¼). Values in r²SCAN, PBEsol and LDA are each relaxed again in that functional, on its own lattice, and HSE06's are single points on the r²SCAN+rVV10 structures. Energies, gaps and charges are taken on four k-points that include Γ, after a search for lower electronic states, which also tries spin in the main method, and in the others if the gap is narrow. A gap is between the last filled and the first empty level there, a defect's included. The smooth cutoff is centred at 570 eV, or 510 eV in HSE06. The cell's size and c/a are free, and it keeps its hexagonal shape. The cations are in one fixed quasi-random arrangement. Coordinations are Hoppe's effective ones, with their weighted bond lengths. The dopants' and vacancies' sites aren't searched again in the reversed state, so it can differ in energy. Uniform reversal is a climbing elastic band on which the columns of atoms along c are held in step. The atoms are otherwise free. A barrier is its top over the starting state. That top wasn't tested for a second unstable direction, so a lower way may lie beside it. The polarisation is half the charge that a reversal moves along c, by Berry phases. Those phases, and the images' and the reversed state's energies, are at (¼, ¼, ¼). The steepest slope is the field along c at which the band's own path would run downhill throughout. Nothing is relaxed in a field, so it only estimates the intrinsic coercive field. Real films switch by nuclei and moving walls, at lower fields. The free path holds no atoms, and its barrier depends on the cell's size. It was searched with PET-MAD, on which its way between the saddles rests. The other methods have only the saddle that is highest in the main one.", "known_errors": ["The checks against measurements give mean differences, for r²SCAN+rVV10 unless another method is named. Our marks were set beforehand. A value's is in brackets, and changes between compositions or stresses have to be within 50% of their size, with 80% going the right way.", "The polarisation, against the remanent one of AlScN, AlBN, AlYN, AlGdN, GaScN and ZnMgO films: 7% off on 15 values (mark 10%); the changes are 37% off; 6 of 6 go the right way. This met our marks.", "The steepest slope of a uniform reversal's energy against its polarisation, in stress-free cells, against alloy films' coercive fields: 4.0 times as large on 9 values (mark 50%). This missed our marks. In clamped AlScN it's 6 times. Films switch by nuclei and moving walls.", "That slope's relative changes, against those of coercive fields: the changes are 39% off; 12 of 14 go the right way. This met our marks.", "Barriers have no measured values. Other dopants weren't checked, nor the effects of vacancies.", "VASP's r²SCAN+rVV10 differs by 1% on 6 barriers (of 228 meV per formula unit on average).", "In undoped crystals, on 24 barriers (of 409 meV per formula unit on average), the differences from the RPA are 3% for r²SCAN+rVV10, 4% for r²SCAN, 8% for PBEsol, 4% for LDA and 2% for HSE06.", "The free path is searched twice, the second time harder, and the lower sound one is kept. ", "Our DFT code warns that the Berry phases' mesh is coarse, but 2×2×4 k-points changed 7 polarisations by 0.2% at most.", "Another quasi-random arrangement of the dopants changed 12 uniform barriers by 4% on average, and 19 meV per formula unit at most."], "starting_state": {"r²SCAN+rVV10": {"a_A": 3.197, "c_A": 5.183, "c_over_a": 1.621, "mean_u": 0.378, "least_and_most_buckling_of_a_column_A": [0.56, 0.66], "volume_per_cation_site_A3": 22.94, "by_element": {"Ga": {"coordination": 4.0, "bond_A": 1.946, "bader_charge_e": 1.66}, "Zr": {"coordination": 4.0, "bond_A": 2.055, "bader_charge_e": 2.31}, "Li": {"coordination": 4.0, "bond_A": 2.027, "bader_charge_e": 0.87}, "N": {"coordination": 4.0, "bond_A": 1.952, "bader_charge_e": -1.67}}}, "gap_eV": {"r²SCAN+rVV10": 1.92, "HSE06": 2.82}}, "uniform_reversal": {"by the layered hexagonal structure": {"motion": "Each buckled layer flattens, and buckles the other way.", "barrier_meV_per_formula_unit": {"r²SCAN+rVV10": 411.5, "r²SCAN": 417.4, "PBEsol": 390.1, "LDA": 404.9, "HSE06": 411.4}, "polarisation_uC_per_cm2": {"r²SCAN+rVV10": 131.4, "r²SCAN": 130.8, "PBEsol": 131.1, "LDA": 133.8}, "steepest_slope_as_a_field_there_and_back_MV_per_cm": {"r²SCAN+rVV10": [34.7, 34.5], "r²SCAN": [33.9, 33.7], "PBEsol": [33.3, 33.1], "LDA": [34.8, 34.6]}, "reversed_state's_energy_meV_per_formula_unit": {"r²SCAN+rVV10": -1.2, "r²SCAN": -1.2, "PBEsol": -1.1, "LDA": -1.2}, "r²SCAN+rVV10": {"anions'_mean_travel_against_the_cations_A": 1.266, "effective_charge_of_an_anion_over_that_travel_e": -2.97, "images": {"charge_switched_uC_per_cm2": [0.0, 7.0, 18.5, 36.9, 63.1, 95.3, 131.1, 167.2, 199.7, 226.0, 244.3, 255.9, 262.8], "energy_meV_per_formula_unit": [0.0, 21.1, 77.9, 163.9, 272.9, 371.5, 411.9, 370.8, 271.2, 162.0, 76.3, 19.7, -1.2], "largest_force_left_eV_per_A": 0.07}}, "top": {"r²SCAN+rVV10": {"a_A": 3.32, "c_A": 4.706, "c_over_a": 1.417, "mean_u": 0.4999, "least_and_most_buckling_of_a_column_A": [0.0, 0.0], "volume_per_cation_site_A3": 22.46, "by_element": {"Ga": {"coordination": 3.5, "bond_A": 1.941, "bader_charge_e": 1.7}, "Zr": {"coordination": 4.3, "bond_A": 2.082, "bader_charge_e": 2.33}, "Li": {"coordination": 3.4, "bond_A": 2.015, "bader_charge_e": 0.88}, "N": {"coordination": 3.6, "bond_A": 1.948, "bader_charge_e": -1.71}}}, "gap_eV": {"r²SCAN+rVV10": 1.8, "HSE06": 2.62}}}}, "lowest_free_path_found": {"search": "PET-MAD relaxed 10 paths, towards 1 reversed state. The one that was kept, by its r²SCAN+rVV10 top, began as the route by the layered hexagonal structure, taken by single columns. It has 19 high summits in PET-MAD, of which r²SCAN+rVV10 refined 1.", "barrier_meV_per_formula_unit": {"r²SCAN+rVV10": 110.1, "r²SCAN": 104.2, "PBEsol": 103.3, "LDA": 110.5, "HSE06": 100.5}, "r²SCAN+rVV10": {"barrier_eV_per_cell": 5.28, "barrier_over_the_lowest_uniform_one": 0.27, "columns_at_the_top": {"under a fifth of the way": 9, "on their way": 1, "over four fifths of the way": 14}}, "top": {"r²SCAN+rVV10": {"a_A": 3.211, "c_A": 5.262, "c_over_a": 1.639, "mean_u": 0.525, "least_and_most_buckling_of_a_column_A": [-0.68, 0.7], "volume_per_cation_site_A3": 23.49, "by_element": {"Ga": {"coordination": 3.9, "bond_A": 1.942, "bader_charge_e": 1.67}, "Zr": {"coordination": 4.0, "bond_A": 2.055, "bader_charge_e": 2.31}, "Li": {"coordination": 3.8, "bond_A": 2.022, "bader_charge_e": 0.87}, "N": {"coordination": 3.9, "bond_A": 1.948, "bader_charge_e": -1.68}}}, "gap_eV": {"r²SCAN+rVV10": 1.93, "HSE06": 2.82}}}, "changes": {"from": "GaN, stress-free", "the barrier to uniform reversal by the layered hexagonal structure, in meV per formula unit": {"r²SCAN+rVV10": -78.7, "r²SCAN": -78.0, "PBEsol": -78.0, "LDA": -82.1, "HSE06": -78.3, "methods_agree_on_the_sign": "yes"}, "the barrier on the lowest free path found, in meV per formula unit": {"r²SCAN+rVV10": -16.1, "r²SCAN": -15.8, "PBEsol": -15.2, "LDA": -16.1, "HSE06": -15.9, "methods_agree_on_the_sign": "yes"}, "the polarisation that reverses by the layered hexagonal structure, in μC/cm²": {"r²SCAN+rVV10": -2.8, "r²SCAN": -2.7, "PBEsol": -2.6, "LDA": -2.8, "methods_agree_on_the_sign": "yes"}}, "r²SCAN+rVV10_structure_at_the_top_by_the_layered_hexagonal_structure": {"cell_A": [[9.961, 0.0, 0.0], [0.0, 11.502, 0.0], [0.0, 0.0, 9.411]], "fractional_positions": {"Ga": "0.9979 0.0012 0.9691; 0.1649 0.2518 0.9668; 0.0016 0.1668 0.2196; 0.1649 0.4174 0.2186; 0.9961 0.9996 0.4702; 0.1650 0.2549 0.4726; 0.0001 0.1674 0.7196; 0.1638 0.4203 0.7205; 0.9985 0.5008 0.9700; 0.1655 0.7473 0.9700; 0.9997 0.6667 0.2182; 0.1636 0.9150 0.2110; 0.9973 0.5004 0.4691; 0.1622 0.7453 0.4689; 0.9954 0.6681 0.7208; 0.1624 0.9147 0.7281; 0.3337 0.9984 0.9692; 0.5020 0.2491 0.9761; 0.3302 0.1681 0.2116; 0.4990 0.4150 0.2191; 0.5025 0.2523 0.4627; 0.3324 0.1651 0.7281; 0.3315 0.5021 0.9767; 0.5041 0.7457 0.9908; 0.3316 0.6694 0.2196; 0.5007 0.9166 0.2107; 0.3313 0.5027 0.4622; 0.5071 0.7445 0.4470; 0.3336 0.6735 0.7189; 0.5034 0.9110 0.7287; 0.6687 0.9997 0.9715; 0.8334 0.2509 0.9686; 0.6686 0.1654 0.2194; 0.8353 0.4126 0.2189; 0.6705 0.9982 0.4677; 0.8336 0.2500 0.4706; 0.6694 0.1614 0.7198; 0.8345 0.4179 0.7200; 0.6691 0.5051 0.9963; 0.8298 0.7483 0.9909; 0.8358 0.9176 0.2182; 0.6702 0.5046 0.4426; 0.8302 0.7484 0.4479; 0.6702 0.6707 0.7196; 0.8346 0.9130 0.7209", "Zr": "0.3337 0.9985 0.4705; 0.5035 0.4195 0.7199", "Li": "0.6677 0.6674 0.2192", "N": "0.0024 0.0026 0.2175; 0.1662 0.2513 0.2177; 0.0017 0.1667 0.4737; 0.1651 0.4194 0.4697; 0.9993 0.0009 0.7216; 0.1683 0.2520 0.7214; 0.9998 0.1678 0.9654; 0.1667 0.4176 0.9692; 0.9997 0.4994 0.2175; 0.1652 0.7503 0.2174; 0.9972 0.6645 0.4682; 0.1569 0.9108 0.4698; 0.9989 0.5008 0.7214; 0.1642 0.7503 0.7213; 0.9986 0.6665 0.9707; 0.1668 0.9168 0.9694; 0.3311 0.0014 0.2244; 0.4986 0.2480 0.2177; 0.3333 0.1765 0.4705; 0.5011 0.4191 0.4726; 0.3328 0.9975 0.7156; 0.5017 0.2403 0.7209; 0.3330 0.1656 0.9690; 0.4996 0.4172 0.9662; 0.3333 0.4994 0.2204; 0.4951 0.7531 0.2181; 0.3331 0.6684 0.4646; 0.5092 0.9111 0.4680; 0.3250 0.5080 0.7183; 0.4994 0.7494 0.7198; 0.3333 0.6669 0.9738; 0.4997 0.9166 0.9716; 0.6666 0.0002 0.2175; 0.8355 0.2465 0.2212; 0.6661 0.1657 0.4682; 0.8329 0.4157 0.4666; 0.6682 0.9967 0.7216; 0.8326 0.2501 0.7178; 0.6676 0.1667 0.9708; 0.8326 0.4164 0.9721; 0.6664 0.4914 0.2187; 0.8388 0.7533 0.2196; 0.6688 0.6649 0.4828; 0.8337 0.9164 0.4653; 0.6759 0.5037 0.7199; 0.8358 0.7523 0.7190; 0.6673 0.6663 0.9557; 0.8338 0.9165 0.9737"}}, "run_times": ["one route's r²SCAN+rVV10 relaxations and elastic bands in our DFT code, with starts and steps from PET-MAD (96 atoms): 1,722 s on 8 vCPUs (Intel Xeon).", "a search for paths with PET-MAD, and its r²SCAN+rVV10 saddles in our DFT code, 2 runs (96 atoms): 2,771 to 4,294 s each on 16 vCPUs (AMD EPYC, Intel Xeon).", "r²SCAN+rVV10 single points in our DFT code, with a search for lower electronic states and Bader charges (96 atoms): 1,359 s on 8 vCPUs (Intel Xeon).", "the phases, bands and saddle relaxed again in r²SCAN, in our DFT code, with steps from PET-MAD (96 atoms): 891 s on 8 vCPUs (AMD EPYC).", "r²SCAN single points in our DFT code, with a search for lower electronic states (96 atoms): 536 s on 8 vCPUs (AMD EPYC).", "the phases, bands and saddle relaxed again in PBEsol, in our DFT code, with steps from PET-MAD (96 atoms): 1,212 s on 8 vCPUs (Intel Xeon).", "PBEsol single points in our DFT code, with a search for lower electronic states (96 atoms): 286 s on 8 vCPUs (Intel Xeon).", "the phases, bands and saddle relaxed again in LDA, in our DFT code, with steps from PET-MAD (96 atoms): 634 s on 8 vCPUs (Intel Xeon).", "LDA single points in our DFT code, with a search for lower electronic states (96 atoms): 290 s on 8 vCPUs (AMD EPYC).", "HSE06 single points in our DFT code, with a search for lower electronic states (96 atoms): 59 s on one H100.", "r²SCAN+rVV10 single points in our DFT code, with a search for lower electronic states and Berry phases (96 atoms): 1,714 s on 8 vCPUs (Intel Xeon).", "r²SCAN single points in our DFT code, with a search for lower electronic states and Berry phases (96 atoms): 1,809 s on 8 vCPUs (Intel Xeon).", "PBEsol single points in our DFT code, with a search for lower electronic states and Berry phases (96 atoms): 181 s on 8 vCPUs (AMD EPYC).", "LDA single points in our DFT code, with a search for lower electronic states and Berry phases (96 atoms): 341 s on 8 vCPUs (Intel Xeon)."]}